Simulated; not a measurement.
{"formula": "K2MnSb2Se6", "space_group": "C2/m", "property": "relaxed structure and formation energy", "method": {"name": "r²SCAN+rVV10", "program": "dft"}, "notes": ["A learned potential took the relaxation's first steps, and DFT finished it. No distortion of lower symmetry was looked for, except any that an order of spins or orbitals brings, so the crystal may be unstable against one.", "The values with spin–orbit coupling rest on a further run, with no atom moved and the spins started along c. All the others leave it out.", "The hull is built from a list of measured and predicted phases of these elements, in the same method. Most of those were relaxed by a learned potential and then loosely by DFT, which in a few left the potential's cell as it was.", "In our tests the cohesive energies of 22 transition metals missed by 0.4 eV per atom on average, and a compound carries its elements' errors in proportion.", "The states at the Fermi level are averaged over about 0.1 eV.", "A label such as Se1 counts that element's sites, in the structure's order.", "Our list of phases has no other structure of this formula, so none was compared.", "Without a U, r²SCAN+rVV10 can turn an insulating sulfide or selenide with moments into a metal, as r²SCAN did GaV₄S₈ in our tests, though most such metals had no gap in HSE06 either.", "r²SCAN+rVV10 can give a metal moments that are too large, or that the real one lacks, and can choose the wrong order."], "caution": "Some of these results are doubtful; see the notes after them.", "structure": {"cell": {"a": 6.826, "b": 11.818, "c": 8.178, "beta": 107.27}, "sites": [["K", "4g", 0, 0.1718, 0], ["Mn", "2c", 0, 0, 0.5], ["Sb", "4h", 0, 0.3284, 0.5], ["Se", "4i", 0.2306, 0, 0.3115], ["Se", "8j", 0.2307, 0.1562, 0.7001]], "relaxed_in": "r²SCAN+rVV10", "before_relaxation": {"source": "a calculated one from the Alexandria database", "space_group": "C2/m", "cell": {"a": 7.026, "b": 11.905, "c": 8.245, "beta": 107.78}, "sites": [["K", "4g", 0, 0.1762, 0], ["Mn", "2c", 0, 0, 0.5], ["Sb", "4h", 0, 0.3309, 0.5], ["Se", "4i", 0.2207, 0, 0.3115], ["Se", "8j", 0.2189, 0.1486, 0.6914]]}}, "values": {"formation_energy_eV_per_atom": -0.713, "energy_above_hull_meV_per_atom": 65, "cohesive_energy_eV_per_atom": 3.18, "band_gap_eV": 0.0, "states_at_fermi_level_per_eV_per_atom": 0.46, "unenhanced_sommerfeld_coefficient_mJ_per_K2_per_mol_of_atoms": 1.09, "density_g_per_cm3": 4.48, "volume_Å3_per_atom": 28.63, "magnetic_order": "ferromagnetic", "kind_of_order_is_decided_in_this_method": false, "net_moment_μB_per_formula_unit": 3.44, "formation_energy_with_spin_orbit_eV_per_atom": -0.709, "band_gap_with_spin_orbit_eV": 0.0, "states_at_fermi_level_with_spin_orbit_per_eV_per_atom": 0.46, "dimensions_of_bonding": 3, "is_polar": false, "nearest_neighbours_Å": {"Mn–Se": 2.51, "Sb–Se": 2.79, "K–Se": 3.27}, "neighbours": {"K": "6 Se (2 at 3.27 and 4 at 3.29 Å)", "Mn": "6 Se (2 at 2.51 and 4 at 2.65 Å) [MnSe₆ octahedron]", "Sb": "6 Se (2 at 2.79, 2 at 2.81 and 2 at 2.86 Å) [SbSe₆ octahedron, angles 81 to 94°]", "Se1": "1 Mn at 2.51 Å, 2 Sb at 2.86 Å and 2 K at 3.27 Å", "Se2": "1 Mn at 2.65 Å, 2 Sb at 2.79 and 2.81 Å and 2 K at 3.29 Å"}, "shortest_distances_of_other_pairs_Å": {"K–K": 3.88, "Mn–Sb": 3.88, "Sb–Sb": 3.88}, "lowest_mixture_of_other_formulas": [{"formula": "KSbSe2", "space_group": "P-1", "share_of_atoms": 0.727, "formation_energy_eV_per_atom": -0.814, "structure_is_from": "the Materials Project"}, {"formula": "MnSe2", "space_group": "P-3m1", "share_of_atoms": 0.273, "formation_energy_eV_per_atom": -0.685, "structure_is_by_analogy": true}], "energy_above_that_mixture_meV_per_atom": 65}, "notes_on_the_results": {"notes": ["Through its 6 Se, Mn shares edges with 6 Sb. Through its 6 Se, Sb shares edges with 3 Mn and 3 Sb. That count leaves out K.", "The formation energy is relative to bcc K, antiferromagnetic δ-Mn (lower in r²SCAN+rVV10 than its usual form), rhombohedral Sb and trigonal Se.", "The MnSe₂ in the mixture lies 50 meV per atom below a measured form, which is in space group Pa-3 (COD 1010097).", "The magnetic order is undecided, since the lowest states are too close to rank with confidence."], "on_the_method": {"known_error": "On compounds with a large volume per atom in our tests, it missed measured formation enthalpies by 0.06 eV per atom and volumes by 1.7% on average. Its competing phases and elements may have used any of our builds. Put on one zero, their energies agreed within 0.13 meV per atom in nine of ten, but about one magnetic run in fifty ended in another state."}}, "run_times": {"relaxation_and_ground_state": ["The learned potential PET-OMat, first guess at the structure, which DFT may not use (11 atoms): 12 s on 4 vCPUs (AMD EPYC).", "r²SCAN+rVV10 single point (11 atoms, 30 k-points, spin-polarised): 27 s on 4 vCPUs (Intel Xeon).", "r²SCAN+rVV10 single point, 13 runs (spin-polarised): from 6 s (11 atoms, 100 k-points, light settings) to 64 s (22 atoms, 144 k-points) on 16 vCPUs, summing to 5.6 min.", "r²SCAN+rVV10 relaxation (11 atoms, 135 k-points, spin-polarised, 9 steps): 25 s on 16 vCPUs (AMD EPYC).", "r²SCAN+rVV10 single point with band energies, 2 runs (11 atoms, 288 k-points, spin-polarised): 33 s (bands at 219 k-points) and 34 s (bands at 70 k-points) on 16 vCPUs.", "r²SCAN+rVV10 single point with density of states (11 atoms, 63 k-points, 504-point k-mesh for the density of states, spin-polarised): 44 s on 16 vCPUs (Intel Xeon).", "r²SCAN+rVV10+SOC single point with density of states (11 atoms, 63 k-points, 504-point k-mesh for the density of states): 90 s on 16 vCPUs (Intel Xeon).", "Together these used 2.5 vCPU-hours."]}}